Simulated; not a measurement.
{"formula": "Ta6O13(TeO3)2", "space_group": "P6_3/m", "property": "point defect", "of": {"defect": "Te vacancy"}, "method": {"name": "HSE06 supercell at one k-point, with the atoms held where r²SCAN+rVV10 left them after a search in PBEsol, and corrected for its size", "program": "VASP 6.6.1, with our DFT code for the band gap and the permittivities, and pydefect 0.10.1 for the correction"}, "notes": ["Charges from +2 to −4 were calculated, in a supercell of 162 atoms whose images lie 10.8 Å apart. There, at one mean-value k-point, away from Γ, VASP relaxed 36 defect structures with PBEsol, and then, with r²SCAN+rVV10, the best at each charge that the defect held. A relaxation stops, often at its first step in the second functional, once it is predicted to gain under 4 meV more in the first or 8 meV in the second, and that gain is counted. One that runs out of steps may have up to 50 meV left. The size correction (after Kumagai and Oba) uses a static permittivity of 25 to 31 by axis.", "At a charge of −2 or above, the vacancy's holes can bond the anions around it in many ways. So further starting structures brought those anions together, or moved one towards the empty site. The most promising new structures, if any, were also relaxed in r²SCAN+rVV10, and count where it finds them clearly lower. A still lower one isn't ruled out.", "In such a compound of Ta, HSE06's gap may be too wide as well as too narrow, and the levels' depths err with it.", "The remaining notes are on the crystal's structure and ground state.", "In a wide-gap oxide of Ti, V, Nb, Ta, Mo or W, the gap in r²SCAN+rVV10 is typically 0 to 15% below the measured edge of absorption, by our tests."], "caution": "Some of these results are doubtful; see the notes after them.", "values": {"host_band_gap_eV": 4.33, "stable_charges": [2, 0, -2, -4], "transition_levels": [{"charges": "+2/0", "above_valence_band_eV": 1.67, "below_conduction_band_eV": 2.66}, {"charges": "0/-2", "above_valence_band_eV": 1.68, "below_conduction_band_eV": 2.65}, {"charges": "-2/-4", "above_valence_band_eV": 2.17, "below_conduction_band_eV": 2.17}]}, "structure": {"cell": {"a": 6.228, "c": 20.575}, "sites": [["Ta", "12i", 0.0015, 0.3615, 0.1588], ["Te", "4f", "1/3", "2/3", 0.5123], ["O", "4f", "1/3", "2/3", 0.1384], ["O", "4f", "1/3", "2/3", 0.6672], ["O", "6h", 0.036, 0.415, 0.25], ["O", "12i", 0.0007, 0.7536, 0.1567], ["O", "12i", 0.057, 0.6324, 0.561]], "relaxed_in": "r²SCAN+rVV10", "starting_structure": "a guess, made by putting other elements into another crystal's structure, and relaxing or resizing it with learned potentials"}, "ground_state": {"method": "r²SCAN+rVV10", "program": "our DFT code", "energy_above_hull_meV_per_atom": 0, "magnetic_order": "none"}, "notes_on_the_results": {"notes": ["VASP then ran HSE06 on eight of the defect's structures and on the perfect cell, with the atoms held. Those are the states that were stable in r²SCAN or might become so, and the hybrid hasn't tested any other charge. The valence-band top is the perfect cell's highest level, moved by r²SCAN's step from its k-point to the true top, and the gap of 4.3 eV is HSE06's by our DFT code. These values leave out spin–orbit coupling, which narrows the ground state's gap by 0.05 eV.", "As the Fermi level rises through the gap, the defect's charge goes from +2 to 0, then −2, then −4. (+2/0) lies 1.67 eV above the valence-band top and 2.66 eV below the conduction-band bottom. It takes more than one electron at once (negative U), and there the charge +1 lies 0.38 eV higher. (0/−2) lies 1.68 eV above the valence-band top and 2.65 eV below the conduction-band bottom. It takes more than one electron at once (negative U), and there the charge −1 lies 0.14 eV higher. (−2/−4) lies 2.17 eV above the valence-band top and 2.17 eV below the conduction-band bottom. It takes more than one electron at once (negative U), and there the charge −3 lies 0.41 eV higher.", "Counting from the valence-band top, the study from r²SCAN+rVV10's energies, in the same gap, has (+2/0) at 1.64 eV; (0/−2) at 1.73 eV; (−2/−4) at 2.09 eV.", "At a charge of −4, its 3 nearest O (at first 1.91 Å away) move about 0.3 Å outwards. At a charge of −2, its 3 nearest O (at first 1.91 Å away) move by 0.3 to 0.6 Å outwards. At a charge of 0, its 3 nearest O (at first 1.91 Å away) move by 0.4 to 0.6 Å outwards. At a charge of +2, its 3 nearest O (at first 1.91 Å away) move by 0.5 to 0.7 Å outwards.", "At a charge of 0, HSE06 leaves a force of 1.0 eV/Å, net of any in the perfect cell, on an atom, so that state might gain up to some tenths of an eV by relaxing."], "on_the_method": {"known_error": "This sort of defect wasn't checked systematically, but donors' levels deeper than 0.1 eV were 0.3 eV from measured ones on average, and anion vacancies' 0.5 eV."}}, "run_times": {"this_property": ["Our DFT code, r²SCAN single point, 2 runs (54 atoms): 13 s (32 k-points) and 17 s (72 k-points) on 16 vCPUs.", "Our DFT code, r²SCAN single point with band energies, 4 runs (54 atoms): from 15 s (50 k-points, bands at 4 k-points) to 25 s (32 k-points, bands at 25 k-points) on 16 vCPUs (AMD EPYC), summing to 86 s.", "Our DFT code, HSE06 single point with band energies (54 atoms, 9 k-points, bands at 3 k-points): 2.7 min on 32 vCPUs (AMD EPYC).", "Our DFT code, r²SCAN DFPT Γ-point phonons, permittivity and Born charges with their ground state (54 atoms, 32 k-points, further k-points of its own for the field's response): 5.2 min on 16 vCPUs (AMD EPYC).", "pydefect, finite-size charge corrections, 55 runs: 2 to 10 s each on 4 vCPUs, summing to 2.6 min.", "Its runs, timed or not, include those on the perfect crystal, and the semilocal search for the defect's structures."]}}